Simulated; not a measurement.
{"formula": "Fe5Co", "space_group": "P4/mmm", "property": "magnetic ground state among collinear orders", "method": {"name": "r²SCAN", "program": "dft", "known_error": "On metals of V to Ni other than oxides and halides in our tests, it told rightly whether a magnet has a net moment or is an antiferromagnet in 82 of 96, made strong magnets' net moments 14% too large on average, and gave moments to 13 of 22 that have no magnetic order. Its competing phases and elements may have used any of our builds. Put on one zero, their energies agreed within 0.13 meV per atom in nine of ten, but about one magnetic run in fifty ended in another state."}, "notes": ["The moments are spins alone, and a site's is that within a sphere whose radius is about 0.4 of its atom's shortest bond.", "A label such as Fe1 counts that element's sites, in the structure's order.", "Moments that are too large can reverse the polarisation's sign, as they do in iron.", "r²SCAN puts the magnetic metals Cr, Fe and Co too low in energy beside many of their compounds, so one that has been made can seem unstable, most of all where that element is among its competing phases.", "In our tests r²SCAN made most magnetic metals' net moments too large, a few by over half. A weak moment can be several times too large, and even a large one may not be real."], "caution": "Some of these results are doubtful; see the notes after them.", "structure": {"cell": {"a": 2.839, "c": 8.613}, "sites": [["Fe", "1a", 0, 0, 0], ["Fe", "2g", 0, 0, 0.3374], ["Fe", "2h", 0.5, 0.5, 0.1666], ["Co", "1d", 0.5, 0.5, 0.5]], "relaxed_in": "r²SCAN", "starting_structure": "a calculated one from the Alexandria database"}, "values": {"magnetic_order": "ferromagnetic", "kind_of_order_is_decided_in_this_method": true, "net_moment_μB_per_formula_unit": 15.1, "magnetisation_T": 2.54, "site_moments_μB": {"Fe1": 2.74, "Fe2": 2.9, "Fe3": 2.77, "Co": 1.9}, "spin_polarisation_at_fermi_level_percent": -53, "list_of_orders": [{"order": "parallel spins", "energy_meV_per_magnetic_atom": 0}, {"order": "spins opposed in half of the Co–Fe2 pairs at 2.45 Å, none of the Fe1–Fe3 pairs at 2.47 Å, none of the Fe2–Fe3 pairs at 2.49 Å and all of the Fe2–Fe2 pairs at 2.80 Å (1.3 μB on Co)", "energy_meV_per_magnetic_atom": 140}, {"order": "spins opposed in none of the Co–Fe2 pairs at 2.45 Å, all of the Fe1–Fe3 pairs at 2.47 Å, none of the Fe2–Fe3 pairs at 2.49 Å and none of the Fe2–Fe2 pairs at 2.80 Å", "energy_meV_per_magnetic_atom": 246}]}, "ground_state": {"method": "r²SCAN", "program": "dft", "energy_above_hull_meV_per_atom": 1}, "notes_on_the_results": {"notes": ["By their coarse meshes of k-points, the list's energies can be several meV off.", "The polarisation is averaged over about 0.1 eV, and is negative since it favours the minority spin.", "This is the lowest state found from 27 collinear starts. The list's distances and energies, per Fe or Co atom, are from rougher runs with fewer k-points, on the structure relaxed from parallel spins. With the two compared states relaxed and with the full k-points, the best other state lies 137 meV per Fe or Co atom higher. The list leaves out further states, from +263 up."]}}